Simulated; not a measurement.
{"conductor": "W (bcc)", "boundary": "Σ25 (430)[001] symmetric tilt boundary", "disorientation_deg": 16.3, "series": ["The resistance of grain boundaries in W (bcc): symmetric tilt about [001]", "The resistance of the Σ25 (430)[001] symmetric tilt boundary in cubic conductors"], "method": "Landauer transmission at zero bias between two semi-infinite perfect crystals, from plane-wave PAW DFT in our DFT code, in r²SCAN, PBEsol, LAK (the meta-GGA of Lebeda, Aschebrock and Kümmel) and PBEsol+SOC (with spin–orbit coupling), all on one structure. The junction's potential comes from a slab of 175 atoms, with about 15 Å or more of each crystal, k-points that span 38 Å or more, a Gaussian smearing of 0.1 eV and no search for lower electronic states. Each crystal's potential comes from a bulk run of its own. The plane waves fade out smoothly around 330 eV in r²SCAN, 330 eV in PBEsol, 570 eV in LAK and 330 eV in PBEsol+SOC. The conductance per area, G, is averaged over the electrons' energies at 300 K, with the atoms at rest, and is summed over 886 inequivalent k-points in r²SCAN, which the program refined. With G₁ and G₂ the perfect crystals' ballistic conductances, the specific resistance is 1/G − (1/G₁ + 1/G₂)/2, a formula that takes the arriving electrons' directions to be randomised. 1 fΩ m² is 10⁻¹⁵ Ω m². In r²SCAN, PBEsol, LAK and PBEsol+SOC we left out the program's second self-consistent run, at 300 K and on refined k-points.", "structure_found_by": "The clean boundary is flat, ordered and at 0 K. 1,724 trials on interatomic potentials, ranked by the learned potential PET-MAD, proposed its forms. r²SCAN relaxed the best in a periodic bicrystal, whose boundaries are about 13 Å apart, and this is the lowest that ended soundly, or the simplest that ties with it. It was then set between two perfect crystals at r²SCAN's lattice, which were held at the offset of that bicrystal's grains, and r²SCAN relaxed the 26 Å between them again, in a slab with about 7 Å or more of each.", "tests": "On 15 ordered grain boundaries in 11 conductors, 25 Å of each crystal in the slab changed the resistance by at most 0.5%. Relaxing a region about 10 Å thicker around each of those boundaries changed its resistance by at most 2%. As a second code, SIESTA with TBtrans repeated 200 of our smaller ordered boundaries in PBEsol, on the same structures and by the same formula. Of those, 95 had a guest, and 183 were drawn at random. It gave no result on 2 more. Our DFT code's whole resistance differed from SIESTA's by a median 1.3%, and by at most 20%.", "lab_check": "This method missed its lab check. As a share of what measured polycrystals show for each boundary crossed, which is itself uncertain by up to twofold, the median resistance of clean coincidence boundaries was about 90% in Al, 20% in Cu and 20% in Ni. Against less certain measurements it was about 50% in Au and 80% in Mo. Aluminium's coherent twin resisted 9 times as much as in its one measurement, in each of two programs. Earlier studies by this method missed too, as real boundaries in bulk metals resisted more than the calculated ones.", "results": {"r²SCAN": {"specific_resistance_fOhm_m2": 1.02, "conductance_per_fOhm_m2": 0.447, "perfect_crystal's_ballistic_conductance_per_fOhm_m2": 0.82, "percent_of_channels_reflected": 45.5, "program's_estimate_of_the_k_sum's_error_in_the_conductance_percent": 0.7}, "PBEsol": {"specific_resistance_fOhm_m2": 0.873, "conductance_per_fOhm_m2": 0.5048, "perfect_crystal's_ballistic_conductance_per_fOhm_m2": 0.902, "percent_of_channels_reflected": 44.0, "program's_estimate_of_the_k_sum's_error_in_the_conductance_percent": 0.8}, "LAK": {"specific_resistance_fOhm_m2": 1.35, "conductance_per_fOhm_m2": 0.3638, "perfect_crystal's_ballistic_conductance_per_fOhm_m2": 0.714, "percent_of_channels_reflected": 49.1, "program's_estimate_of_the_k_sum's_error_in_the_conductance_percent": 0.8}, "PBEsol+SOC": {"specific_resistance_fOhm_m2": 1.09, "conductance_per_fOhm_m2": 0.418, "perfect_crystal's_ballistic_conductance_per_fOhm_m2": 0.765, "percent_of_channels_reflected": 45.4, "program's_estimate_of_the_k_sum's_error_in_the_conductance_percent": 0.9}}, "range_across_methods_as_percent_of_their_mean": 44.1, "resistivity_that_one_such_boundary_across_a_line_every_10_nm_would_add_uOhm_cm": {"r²SCAN": 10.2, "PBEsol": 8.73, "LAK": 13.5, "PBEsol+SOC": 10.9}, "copper_calculated_likewise": {"boundary": "Σ5 (210)[001] symmetric tilt boundary", "specific_resistance_fOhm_m2": {"r²SCAN": 0.142, "PBEsol": 0.14, "LAK": 0.146}, "this_boundary's_over_that": {"r²SCAN": 7.2, "PBEsol": 6.2, "LAK": 9.2}}, "the_boundary": {"about": "In r²SCAN, for the clean boundary in the periodic bicrystal. A bond joins atoms within 3.83 Å. An atom is disturbed if its neighbours lie, as a root mean square, over a tenth of the shortest bond from their places in either grain.", "lattice_constants_A": [3.169, 3.169, 3.169], "energy_J_m2": 2.173, "excess_volume_A3_per_A2": 0.19, "repeat's_area_A2": 50.2, "the_boundary's_plane_is": "no mirror or glide plane", "disturbed_atoms_per_nm2": 33.9, "net_bonds_missing_per_nm2": 0.0, "shortest_distances_A": {"bicrystal": {"W–W": 2.48}, "bulk": {"W–W": 2.74}}}, "its_electrons": {"method": "r²SCAN", "percent_reflected_at_0.15_eV_below_the_Fermi_level_at_it_and_0.15_eV_above": [45, 45, 47], "least_and_most_Bader_charge_e": {"between_the_crystals": {"W": [-0.06, 0.09]}, "in_the_lower_crystal": {"W": 0.01}}}, "structure": {"repeat_in_the_plane_A": [[3.169, 0.0, 0.0], [0.0, 15.8449, 0.0]], "lower_crystal": {"fills_the_heights_below_A": 0.57, "vectors_A": [[3.169, 0.0, 0.0], [0.0, 15.8449, 0.0], [-1.5845, 2.2183, 0.3169]], "atoms_A": [["W", 1.125, 0.0, 6.75]]}, "atoms_between_A": [["W", 2.707, 5.387, 0.724], ["W", 1.121, 7.602, 1.045], ["W", 2.706, 9.821, 1.358], ["W", 1.124, 12.043, 1.672], ["W", 2.713, 14.263, 1.994], ["W", 1.129, 0.637, 2.312], ["W", 2.711, 2.855, 2.63], ["W", 1.121, 5.067, 2.952], ["W", 2.7, 7.281, 3.264], ["W", 1.116, 9.501, 3.573], ["W", 2.707, 11.725, 3.887], ["W", 1.134, 13.949, 4.21], ["W", 2.724, 0.323, 4.532], ["W", 1.133, 2.542, 4.855], ["W", 2.702, 4.751, 5.18], ["W", 1.104, 6.955, 5.488], ["W", 2.687, 9.177, 5.783], ["W", 1.116, 11.413, 6.086], ["W", 2.728, 13.635, 6.426], ["W", 1.16, 0.007, 6.748], ["W", 2.734, 2.234, 7.066], ["W", 1.116, 4.437, 7.431], ["W", 2.666, 6.628, 7.722], ["W", 1.072, 8.847, 7.984], ["W", 2.688, 11.103, 8.267], ["W", 1.167, 13.327, 8.656], ["W", 2.795, 15.525, 8.955], ["W", 1.196, 1.919, 9.259], ["W", 2.676, 4.14, 9.705], ["W", 1.028, 6.308, 9.999], ["W", 2.582, 8.517, 10.177], ["W", 1.045, 10.794, 10.392], ["W", 2.827, 13.044, 10.945], ["W", 1.337, 15.208, 11.204], ["W", 2.908, 1.599, 11.373], ["W", 0.996, 3.874, 12.091], ["W", 2.481, 6.065, 12.325], ["W", 0.871, 8.291, 12.389], ["W", 2.503, 10.544, 12.455], ["W", 0.0, 15.091, 13.5], ["W", 1.584, 12.897, 13.5], ["W", 1.584, 1.481, 13.5], ["W", 0.666, 10.544, 14.544], ["W", 2.298, 8.291, 14.61], ["W", 0.688, 6.065, 14.675], ["W", 2.173, 3.874, 14.908], ["W", 0.261, 1.599, 15.627], ["W", 1.832, 15.208, 15.796], ["W", 0.342, 13.044, 16.055], ["W", 2.124, 10.794, 16.608], ["W", 0.587, 8.517, 16.822], ["W", 2.141, 6.308, 17.0], ["W", 0.493, 4.14, 17.294], ["W", 1.973, 1.919, 17.74], ["W", 0.374, 15.525, 18.044], ["W", 2.002, 13.327, 18.343], ["W", 0.481, 11.103, 18.733], ["W", 2.097, 8.847, 19.015], ["W", 0.503, 6.628, 19.277], ["W", 2.053, 4.437, 19.569], ["W", 0.435, 2.234, 19.933], ["W", 2.009, 0.007, 20.251], ["W", 0.441, 13.635, 20.574], ["W", 2.053, 11.413, 20.914], ["W", 0.482, 9.177, 21.217], ["W", 2.065, 6.955, 21.511], ["W", 0.467, 4.751, 21.819], ["W", 2.036, 2.542, 22.144], ["W", 0.445, 0.323, 22.468], ["W", 2.035, 13.949, 22.789], ["W", 0.462, 11.725, 23.112], ["W", 2.053, 9.501, 23.426], ["W", 0.469, 7.281, 23.735], ["W", 2.048, 5.067, 24.047], ["W", 0.458, 2.855, 24.369], ["W", 2.04, 0.637, 24.687], ["W", 0.456, 14.263, 25.006], ["W", 2.045, 12.043, 25.328], ["W", 0.463, 9.821, 25.642], ["W", 2.048, 7.602, 25.954], ["W", 0.462, 5.387, 26.276]], "upper_crystal": {"fills_the_heights_above_A": 26.429, "vectors_A": [[-3.169, 0.0, 0.0], [0.0, -15.8449, 0.0], [1.5845, -2.2183, 0.3169]], "atoms_A": [["W", 2.044, 0.0, 20.25]]}}, "run_times": ["r²SCAN relaxation between two leads, in our DFT code (125 atoms): 168 s on 32 vCPUs (AMD EPYC).", "r²SCAN transmission in our DFT code (175 atoms): 428 s on one H100.", "PBEsol transmission in our DFT code (175 atoms): 383 s on one H100.", "LAK transmission in our DFT code (175 atoms): 440 s on one H100.", "PBEsol+SOC transmission in our DFT code (175 atoms): 2,690 s on one H100."]}